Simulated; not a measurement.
{"formula": "Sr2ScTaO6", "space_group": "C2/m", "property": "band gap", "method": {"name": "HSE06, without phonons or spin–orbit coupling, but for the values that name the coupling", "program": "dft"}, "notes": ["HSE06's band edges were sought on its k-mesh, at points where the ground state's bands lie at or near their edges, and where its own levels pointed to a narrower gap. So a place that symmetry doesn't fix is usually taken from those bands, and is only rough.", "The change that spin–orbit coupling makes to the gap is from HSE06 made self-consistent with it.", "Coordinates of k are in the reciprocal axes of the conventional cell."], "values": {"band_gap_eV": 5.01, "gap_type": "indirect", "valence_top_at": "zone-boundary point k = (1, 0, 0)", "conduction_bottom_at": "Γ", "least_direct_gap_eV": 5.09, "least_direct_gap_at": "near k = (0.11, 0, 0)", "band_gap_with_spin_orbit_eV": 4.97, "least_direct_gap_with_spin_orbit_eV": 5.05}, "structure": {"cell": {"a": 9.852, "b": 5.699, "c": 5.729, "beta": 125.45}, "sites": [["Sr", "4i", 0.2498, 0, 0.744], ["Sc", "2a", 0, 0, 0], ["Ta", "2d", 0, 0.5, 0.5], ["O", "4i", 0.257, 0, 0.1916], ["O", "8j", 0.035, 0.2557, 0.2923]], "relaxed_in": "r²SCAN", "starting_structure": "a calculated one from the Alexandria database"}, "ground_state": {"method": "r²SCAN", "program": "dft", "energy_above_hull_meV_per_atom": 0, "band_gap_eV": 3.94, "band_gap_with_spin_orbit_eV": 3.9, "magnetic_order": "none"}, "notes_on_the_results": {"on_the_method": {"known_error": "In our tests on 35 oxides of early transition metals to which it gave over 4 eV, HSE06's gap was always wider than the measured one, mostly an edge of absorption, by 1.0 eV on average."}}, "run_times": {"this_property": ["HSE06 single point with band energies, 2 runs (10 atoms): 8 s (3×3×3 k-mesh, bands at 2 k-points) and 18 s (48 k-points, bands at 5 k-points) on 16 vCPUs (AMD EPYC).", "HSE06+SOC single point with band energies (10 atoms, 3×3×3 k-mesh, bands at 2 k-points): 47 s on 16 vCPUs (AMD EPYC).", "Together these used 19 vCPU-minutes."]}}